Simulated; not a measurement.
{"formula": "Sr5(PO4)3F", "space_group": "P6_3/m", "property": "barrier to an ion's migration", "of": {"ion": "Sr", "charge": 2, "mechanism": "interstitial", "path": "the easiest"}, "method": {"name": "r²SCAN in a supercell, on paths from nudged elastic bands in the learned potential PET-MAD", "program": "The DFT code, with UPET 0.3.1 and ASE 3.30 for the paths", "known_error": "For insulators' own interstitials we have compared only four barriers with measurements, and plain r²SCAN was 0.2 to 0.4 eV too low for F in three fluorites, and 0.06 for Ag in AgBr; the highest of those barriers is about 1.0 eV."}, "notes": ["The barrier is the least energy, above the lowest form of one isolated interstitial, at which the hops that were found join into an endless path. The energy to make the interstitial, its binding to other defects, and zero-point motion are left out.", "The supercell has 84 atoms and repeats every 9.7 Å, with the crystal's lattice held. The interstitial is made by adding Sr²⁺, against a uniform background charge, so no polaron goes with it.", "The potential's own figures, the hops' lengths, the neighbours at the saddle and the size corrections come from structures that the learned potential PET-MAD relaxed and DFT didn't. The potential was trained on r²SCAN, and has no notion of charge.", "Each energy has its own size correction, for the strain between the defect and its periodic copies, which the potential finds in a cell of 252 atoms.", "The search follows a limited number of forms and hops, and can miss a lower path.", "Fixed settings of the search for hops, unless a run says otherwise: BFGS relaxes the defect's forms to 0.015 eV/Å or for 150 steps, whichever comes first. Each hop is first relaxed halfway along, in up to 5 of the roomiest ways past the atoms in between. Only hops that may bear on a barrier, and a few more, get a band, by one of those ways. Another way gets one only if its middle lies below that band's top, so a lower way can be missed. A band starts with 5 to 9 images between its ends, and has springs of 1 eV/Å² and the improved tangent. FIRE moves it to 0.3 eV/Å or for 25 steps, and then, with its top image climbing and looser limits for the others, to 0.04 eV/Å or for 80 steps. A band that passes a resting place is split there. A top image that hasn't settled is then moved on its own, by BFGS. A hop is given up if its ends relax to other places, if over 0.12 eV/Å is left on its top image, or if an atom jumps over 2.2 Å between images. In a larger cell BFGS relaxes each form and saddle to 0.01 eV/Å or for 110 steps, with a saddle kept from moving along its unstable mode, or along its band if none is found. It counts as lost there if its fastest atom's distance to one of its 4 nearest neighbours changes by over 0.3 Å. Any band still running 120 minutes into the search is stopped, and so is any relaxation at 180 minutes.", "Fixed settings of the denser bands in PET-MAD: up to 12 hops that still have no saddle, and may decide the easiest path or the barrier that was asked for, get such bands from two starts, and keep the lower. Those have 7 to 35 images between their ends, whatever number the run has set, and springs of 5 eV/Å². FIRE moves them whole for up to 250 steps, and only then do their top images climb, by BFGS. They are given up 220 minutes into the search, and in this potential the search's other two limits on time are 180 minutes longer than usual.", "Fixed settings of DFT's correction of a hop: it takes up to 10 quasi-Newton steps, which start from the potential's force constants and move no atom over 0.2 Å. They end once the next is predicted to change the energy by under 0.02 eV, or 0.06 after the last that is allowed, and that change is added. A saddle whose first forces reach 0.15 eV/Å (rms) is also tested by a step off it, if any step is left.", "The remaining notes are on the crystal's structure and ground state.", "The gap in r²SCAN is typically 20 to 30% too narrow, by our tests."], "caution": "Some of these results are doubtful; see the notes after them.", "values": {"barrier_eV": 1.46, "path_crosses_the_crystal": "along c", "hops_calculated_in_DFT": [{"between": "two like interstitial sites", "atoms_move_by_Å": [3.02, 3.02], "saddle_above_the_lowest_form_eV": 1.46}], "neighbours_of_the_ion_that_moves_farthest": {"at_the_limiting_saddle": "2 O at 2.24 to 2.38 Å and 2 F at 2.36 to 2.44 Å", "nearest_other_atom_there": "O at 2.62 Å", "nearest_O_there_had_they_not_moved": "1.70 to 2.24 Å", "nearest_O_when_it_is_on_its_lattice_site": "6 at 2.50 to 2.75 Å"}, "size_correction_in_the_barrier_eV": 0.19, "by_the_learned_potential_alone": {"barrier_eV": 1.4, "energies_along_the_limiting_hop_without_size_correction_eV": [0.0, 0.27, 0.65, 0.98, 1.21, 1.02, 0.6, 0.3, 0.01], "limiting_hop_bows_by_Å": 0.6}}, "structure": {"cell": {"a": 9.725, "c": 7.299}, "sites": [["Sr", "4f", "1/3", "2/3", -0.0003], ["Sr", "6h", 0.0143, 0.2545, 0.25], ["P", "6h", 0.4001, 0.3679, 0.25], ["O", "6h", 0.1494, 0.6688, 0.25], ["O", "6h", 0.5362, 0.1197, 0.25], ["O", "12i", 0.0845, 0.3448, 0.5789], ["F", "2a", 0, 0, 0.25]], "relaxed_in": "r²SCAN", "starting_structure": "a measured one from the Crystallography Open Database"}, "ground_state": {"method": "r²SCAN", "program": "dft", "energy_above_hull_meV_per_atom": 0, "magnetic_order": "none"}, "notes_on_the_results": {"notes": ["As the potential relaxes it, without DFT, the interstitial is at (0.00, 0.00, 0.00), with 2 F at 2.30 Å and 6 O at 2.71 Å.", "For the interstitial and the saddle, DFT's energy is that of a structure which the potential relaxed and DFT didn't, since DFT's forces on it were already small.", "On the potential's interstitial and saddle, r²SCAN found forces of 0.06 eV/Å (rms), for which the change from relaxing, under 0.02 eV, was only estimated.", "Of 2 candidate hops, the potential has a finished band for each. With no correction for the cell's size, it has the limiting hop's top at 1.21 eV. The lowest hop that this calculation left to the potential is one of 3.65 Å along c, with its top at 1.80 eV.", "No barrier is given for all three directions, since the search in the learned potential failed to reach the saddle of a hop that may decide the barrier, and a second search, in PET-OMat, gave no sound path either.", "In the supercell the potential has 1.21 eV for the saddle that limits its own easiest path, and on the same structures, with no atom moved, a second potential, PET-OMat, has 1.23 eV."]}, "run_times": {"this_property": ["The learned potential PET-MAD, relaxations and nudged elastic bands for an interstitial's hops, then single points of the smaller cell in PET-OMat (85 atoms, at least 2 paths, minima and saddles relaxed again with 253 atoms): 8.4 min on 16 vCPUs (Intel Xeon).", "The learned potential PET-MAD, finite-difference Hessian to precondition DFT's steps, 2 runs (85 atoms): 2.2 min each on 4 vCPUs (AMD EPYC).", "r²SCAN single point, 2 runs (85 atoms, 1 k-point, charged cell): 26 to 27 s each on 4 vCPUs (AMD EPYC).", "Together these used 2.6 vCPU-hours."]}}